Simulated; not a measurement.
{"formula": "LuRhF6", "space_group": "Fm-3m", "property": "band gap", "method": {"name": "HSE06, without phonons or spin–orbit coupling, but for the values that name the coupling", "program": "dft", "known_error": "In our tests on 13 compounds of Ru, Rh or Os without moments, to which it gave under 2.3 eV, HSE06's gap was always wider than the measured one, by 0.35 eV on average."}, "notes": ["If this gap lies between the filled and the empty d levels of Rh, excitations within that shell can absorb light far below it."], "structure": {"cell": {"a": 8.18}, "sites": [["Lu", "4a", 0, 0, 0], ["Rh", "4b", 0.5, 0.5, 0.5], ["F", "24e", 0.259, 0, 0]], "relaxed_in": "r²SCAN", "starting_structure": "a calculated one from the Alexandria database"}, "values": {"band_gap_eV": 4.41, "gap_type": "direct", "valence_top_at": "X", "conduction_bottom_at": "X", "least_direct_gap_eV": 4.41, "band_gap_with_spin_orbit_eV": 4.32}, "ground_state": {"method": "r²SCAN", "program": "dft", "energy_above_hull_meV_per_atom": 72, "band_gap_eV": 2.48, "magnetic_order": "none"}, "notes_on_the_results": {"notes": ["The valence bands are as high at W, to within 0.01 eV.", "The conduction bands are as low at Γ, to within 0.01 eV.", "The gap with spin–orbit coupling is HSE06's, less the 0.09 eV that the coupling takes from the gap in r²SCAN on this structure."]}, "run_times": {"this_property": ["HSE06 single point with band energies (8 atoms, 4×4×4 k-mesh, bands at 1 k-point): 13 s on 16 vCPUs (Intel Xeon).", "r²SCAN+SOC single point with band energies (8 atoms, 4×4×4 k-mesh, with a search for the band edges over many further k-points): 3 s on 16 vCPUs (AMD EPYC).", "Together these used 4.3 vCPU-minutes.", "Of these, the runs added for a study of the band edges with spin–orbit coupling (methods run: r²SCAN+SOC) used 48 vCPU-seconds.", "A calculation may also rest on runs that weren't added for it."]}}